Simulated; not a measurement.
{"title": "Solution and diffusion of N in amorphous Ru₇₂B₂₈", "host": "amorphous Ru₇₂B₂₈", "guest": "N", "method": "Plane-wave PAW DFT in VASP 6.6.1, as means over periodic cells of 100 to 120 atoms that learned potentials quenched. The learned potential PET-MAD-S 1.6 mapped the guest's sites and hops. r²SCAN chose among them, and relaxed the lowest site and the highest saddle. PBEsol and RPBE are single points on those structures, scaled to their own volumes of the host, and may themselves prefer others. The searches, relaxations and vibrations used 400 eV, the k-point (¼, ¼, ¼), Gaussian smearing of 0.15 eV and, for most elements, cheaper PAW files. The final single points used 500 eV, a shifted 2×2×2 mesh and smearing of 0.1 eV, extrapolated to none, with the files B_GW, N_GW_new, Ru_pv. Atoms were moved without spin. r²SCAN's final run was repeated from starting moments for the glass alone, and for another structure if that or a rough test of its own gained over 0.01 eV. The lower counts, and the other methods have no spin. r²SCAN favours moments, so a few μB in a cell needn't mean that the real glass is magnetic. The potential's own forces on the glass alone were subtracted from it, and we added weak springs against the glass's rearrangements, which it puts too low. Sites and tops were ranked by DFT's single points, less the potential's estimate of their further relaxation, and it also chose the steps of DFT's relaxations. The highest saddle was converged on DFT's forces, has a negative curvature along its mode, and was relaxed to both sides. The energies of the other sites and tops are r²SCAN's single points at structures that the potential relaxed, and so are too high, and can lie over the converged saddle. The chain's neighbours and jumps are all the potential's, and its sample of places is spread evenly over the potential's ranking.", "lab_check": "This sort of case hasn't been checked against measurements. For H in metallic glasses, the same calculation mostly gave barriers that were too high, by 30 to 80%, and too low a D.", "known_errors": "Six cells with H, O or F were repeated in r²SCAN in four ways: on a 3×3×3 mesh, at 600 eV with more exact PAW files, relaxed on the final settings, and in a second program (our DFT code). The activation energy of diffusion moved by at most 0.08 eV or 6%, and the solution energy by at most 0.03 eV or 14% for H, and 0.11 eV or 3% for O and F. The search can err by more. A harder map, from another seed, changed neither energy in three cells with H. In six with O or F it left the solution energy alone, and changed the activation energy by −7 to +3%, or once by −13% through a fall of the glass's own. In three with Cl it moved the solution energy by −0.9 to +0.2 eV (up to 70%), and the activation energy by −8 to +39%. Relaxing four more sites in DFT gave a lower total energy in 2 of 12 cells with O or F, by 8 and 24% of the activation energy, perhaps through falls of the glass's own. No other guest had these tests. They came before a further search, with the guest in each host atom's place, which a cell names if it had it. Between the cells of one glass, the activation energy of diffusion has a standard deviation of about 15%. The solution energy's is 0.06 eV for H in alloys and 0.2 eV in nitrides and carbides (of a typical 0.4 eV), 0.2 to 0.3 eV for N, O and F (about 10%), 0.3 to 0.4 eV for B, C and Cl (35 to 50%), and 0.2, 0.45 and 0.7 eV for He, S and Ar (about 20%). Br's is 0.7 eV, as large as its typical value. A smaller difference between two hosts may be chance.", "the_host": {"cells": "3 periodic cells with no surface, chosen from four or five for a low energy and no strong Bragg peak, though so small a cell can be partly ordered or demixed. Learned potentials quenched them from the melt (NEP89, under 1 GPa, at about 10, 40 and 600 K/ps). The learned PET-MAD-S 1.6 annealed each briefly and kept whichever of 270 or more local disturbances, swaps of unlike atoms among them, lowered it, and r²SCAN relaxed it to about zero stress, in our DFT code, which also gave its density and modulus. Such a glass can still settle further, and a deposited film can be more porous, less pure or crystalline.", "atoms_in_a_cell": {"B": 30, "Ru": 78}, "density_g_cm3": 10.73, "rough_bulk_modulus_GPa": 310.0}, "definitions": "The guest is one added, neutral atom in a cell of fixed size. No atom is taken out, so a slow reaction with the film could end lower. Its solution energy is that of the lowest site found, over the glass and one atom's share of N₂ gas, in the same method. The activation energy of permeation is that of the highest saddle on the lowest chain of hops found that repeats without end, in whichever direction is easiest, from the same zero, and can be negative. That of diffusion is the difference of the two. Both are for a dilute guest that has found the lowest site, with no pores, surfaces or other guests, and none of the three includes vibrations. A chain restores the glass once in each period, so any easier way that leaves it changed, as by trading places with its atoms, is missed. Sites at which the potential shows that the glass has had a fall of its own aren't used. Where DFT still finds that the glass's moves at the site or the saddle lower it without the guest, that energy counts from the lower glass. The guest's own damage can hide such a fall, and none is taken out of the total energies of the chain and the other places. Vibrations are the guest's own, harmonic, with the host held, and at the saddle the two highest count. All three can be real there, since the unstable mode also moves the host. A zero-point term is to be added to its energy. D can be off by several orders of magnitude, and by most when cold. It's the chain's mean squared jump times the quantum harmonic rate from the lowest site over the highest saddle, with no tunnelling, no other sites filled and no other saddles. Its mean over the cells is geometric. A partial volume comes from the rise in pressure and the host's rough bulk modulus, and so does the estimated change at a relaxed volume, which isn't included in any value. Neighbours are at most 15% farther than the nearest atom, or 28% once each distance is divided by the sum of the two covalent radii. atoms_near gives the x, y and z from the guest, in Å, of the atoms within 3.4 Å. Charges are Bader's.", "means_over_the_cells": {"solution_energy_eV": {"r²SCAN": 0.27, "PBEsol": 0.0, "RPBE": 0.71}, "activation_energy_of_permeation_eV": {"r²SCAN": 1.95, "PBEsol": 1.62, "RPBE": 2.21}, "activation_energy_of_diffusion_eV": {"r²SCAN": 1.68, "PBEsol": 1.62, "RPBE": 1.51}, "zero-point_terms_eV": {"r²SCAN": {"solution_energy": 0.03, "activation_energy_of_permeation": 0.0, "activation_energy_of_diffusion": -0.03}}, "log10_of_D_in_m²_per_s": {"25 °C": {"r²SCAN": -35.0, "PBEsol": -34.0, "RPBE": -32.1, "spread": 2.9}, "100 °C": {"r²SCAN": -29.3, "PBEsol": -28.5, "RPBE": -27.0, "spread": 2.3}, "400 °C": {"r²SCAN": -19.2, "PBEsol": -18.8, "RPBE": -17.9, "spread": 1.3}}, "log10_of_the_ideal_gas's_pressure_in_bar_that_half_fills_the_lowest_site": {"25 °C": {"r²SCAN": 18.5, "PBEsol": 9.2, "RPBE": 33.1, "spread": 24.0}, "100 °C": {"r²SCAN": 16.7, "PBEsol": 9.2, "RPBE": 28.3, "spread": 19.1}, "400 °C": {"r²SCAN": 13.3, "PBEsol": 9.2, "RPBE": 19.8, "spread": 10.6}}}, "methods_agree_on_the_sign_of": {"solution_energy": false, "activation_energy_of_permeation": true}, "methods'_spread_as_a_%_of_the_activation_energy_of_diffusion": 10, "by_cell": {"cell 1": {"search": "On the potential, 220 starts, 100 shakes of the lower sites and 750 rough paths gave sites at 192 places over 1 Å apart, and 105 saddles. No saddles were found to join 28 of the paths that were refined, which count by their highest points. In its further search for the lowest site, 1038 starts had the guest in a host atom's place, and that atom in a hole beside it.", "solution_energy_eV": {"r²SCAN": 0.28, "PBEsol": -0.02, "RPBE": 0.71}, "activation_energy_of_permeation_eV": {"r²SCAN": 1.86, "PBEsol": 1.53, "RPBE": 2.13}, "activation_energy_of_diffusion_eV": {"r²SCAN": 1.57, "PBEsol": 1.55, "RPBE": 1.43}, "r²SCAN": {"lowest_site": {"neighbours_Å": "Ru 1.98, Ru 1.99, Ru 2.02, Ru 2.03, Ru 2.05", "charge_e": -1.02, "cell's_moment_μB": {"with_the_guest": 0.0, "glass_alone": 0.0}, "wavenumbers_per_cm": "492, 551, 632", "partial_volume_Å³": 5.5, "estimated_change_at_a_relaxed_volume_eV": -0.06, "host's_largest_move_Å": "B 4.69", "without_the_guest": "the glass relaxes to another state, at +0.06 eV on the searches' settings", "atoms_near": "Ru 1.18 1.58 0.14; Ru 0.01 0.14 1.98; Ru -1.76 0.97 -0.15; Ru 1.44 -1.38 0.37; Ru -0.18 -0.91 -1.83; B 0.84 1.45 -2.12; Ru -2.33 -1.21 1.23; Ru 2.35 0.02 -1.69; Ru -1.05 -2.99 -0.32; B 0.96 2.18 2.22; Ru -1.12 1.20 -2.83; B 1.44 -1.40 2.74"}, "highest_saddle": {"neighbours_Å": "B 1.57, Ru 2.01, Ru 2.01, Ru 2.02, Ru 2.04, Ru 2.49", "charge_e": -1.42, "cell's_moment_μB": {"with_the_guest": 0.0, "glass_alone": 0.0}, "wavenumbers_per_cm": "273, 556, 599", "partial_volume_Å³": 7.3, "estimated_change_at_a_relaxed_volume_eV": -0.08, "host's_largest_move_Å": "Ru 0.26", "without_the_guest": "the glass relaxes back", "atoms_near": "B 0.71 -0.03 1.40; Ru -0.45 -1.68 -1.02; Ru -1.66 -0.28 1.10; Ru 1.95 -0.33 -0.40; Ru 0.09 2.03 0.07; Ru 0.35 0.68 -2.37; Ru -2.31 0.26 -1.45; Ru 0.83 -2.29 1.27; Ru 0.00 1.57 2.56; Ru 2.51 1.31 1.55; B 0.27 -1.43 -3.07"}, "total_energies_over_the_lowest_site's_on_the_searches'_settings_eV": {"an_even_sample_of_the_places": [["2 B, 3 Ru", 0.9], ["1 B, 4 Ru", 1.86], ["1 B, 4 Ru", 1.17], ["5 Ru", 1.36], ["4 Ru", 1.19], ["4 Ru", 1.6], ["4 Ru", 1.37], ["2 B, 4 Ru", 1.85], ["1 B, 5 Ru", 2.23], ["1 B, 4 Ru", 2.16]], "one_period_of_the_chain": [{"from": "6 Ru", "site_eV": 1.04, "jump_Å": 1.7, "through": "1 B, 5 Ru", "converged_saddle_eV": 1.62}, {"from": "1 B, 4 Ru", "site_eV": 1.03, "jump_Å": 2.6, "through": "3 Ru", "rough_path's_top_eV": 1.9}, {"from": "5 Ru", "site_eV": 0.39, "jump_Å": 0.0, "through": "5 Ru", "top_eV": 0.37}, {"from": "5 Ru", "site_eV": 0.37, "jump_Å": 1.6, "through": "4 Ru", "rough_path's_top_eV": 1.44}, {"from": "1 B, 4 Ru", "site_eV": 0.88, "jump_Å": 1.0, "through": "1 B, 3 Ru", "top_eV": 1.47}, {"from": "1 B, 5 Ru", "site_eV": 1.34, "jump_Å": 1.0, "through": "1 B, 5 Ru", "top_eV": 1.56}, {"from": "1 B, 4 Ru", "site_eV": 1.45, "jump_Å": 1.2, "through": "1 B, 3 Ru", "top_eV": 1.62}, {"from": "2 B, 3 Ru", "site_eV": 0.9, "jump_Å": 1.2, "saddle": "none on the potential"}, {"from": "3 B, 3 Ru", "site_eV": 1.74, "jump_Å": 1.6, "through": "3 B, 3 Ru", "rough_path's_top_eV": 1.74}, {"from": "1 B, 4 Ru", "site_eV": 1.17, "jump_Å": 0.4, "through": "1 B, 4 Ru", "top_eV": 1.59}, {"from": "1 B, 3 Ru", "site_eV": 1.45, "jump_Å": 0.7, "through": "1 B, 4 Ru", "top_eV": 1.74}, {"from": "1 B, 5 Ru", "site_eV": 1.56, "jump_Å": 1.5, "through": "1 B, 5 Ru", "top_eV": 1.35}, {"from": "4 Ru", "site_eV": 0.64, "jump_Å": 0.9, "through": "5 Ru", "top_eV": 0.72}, {"from": "4 Ru", "site_eV": 0.23, "jump_Å": 1.9, "through": "4 Ru", "top_eV": 1.18}, {"from": "5 Ru", "site_eV": 0.79, "jump_Å": 2.0, "through": "3 Ru", "rough_path's_top_eV": 1.49}, {"from": "5 Ru", "site_eV": 0.75, "jump_Å": 0.1, "through": "5 Ru", "top_eV": 0.88}, {"from": "5 Ru", "site_eV": 0.81, "jump_Å": 1.7, "through": "4 Ru", "top_eV": 1.52}, {"from": "5 Ru", "site_eV": 1.23, "jump_Å": 1.4, "through": "4 Ru", "top_eV": 1.53}, {"from": "4 Ru", "site_eV": 1.34, "jump_Å": 0.8, "through": "5 Ru", "top_eV": 1.46}, {"from": "4 Ru", "site_eV": 1.35, "jump_Å": 0.1, "through": "4 Ru", "top_eV": 1.29}, {"from": "4 Ru", "site_eV": 1.2, "jump_Å": 0.7, "through": "4 Ru", "top_eV": 1.39}, {"from": "5 Ru", "site_eV": 1.44, "jump_Å": 2.2, "through": "6 Ru", "rough_path's_top_eV": 1.69}, {"from": "5 Ru", "site_eV": 1.26, "jump_Å": 0.9, "through": "6 Ru", "top_eV": 1.37}, {"from": "6 Ru", "site_eV": 1.03, "jump_Å": 1.7, "through": "5 Ru", "top_eV": 1.47}, {"from": "4 Ru", "site_eV": 1.23, "jump_Å": 1.6, "through": "4 Ru", "top_eV": 1.68}, {"from": "5 Ru", "site_eV": 0.89, "jump_Å": 1.2, "through": "5 Ru", "top_eV": 1.6}, {"from": "4 Ru", "site_eV": 1.31, "jump_Å": 0.3, "through": "4 Ru", "top_eV": 1.5}, {"from": "4 Ru", "site_eV": 1.48, "jump_Å": 1.4, "through": "4 Ru", "top_eV": 1.34}]}}}, "cell 2": {"search": "On the potential, 220 starts, 100 shakes of the lower sites and 880 rough paths gave sites at 200 places over 1 Å apart, and 104 saddles. No saddles were found to join 26 of the paths that were refined, which count by their highest points. In its further search for the lowest site, 1036 starts had the guest in a host atom's place, and that atom in a hole beside it.", "solution_energy_eV": {"r²SCAN": 0.18, "PBEsol": -0.06, "RPBE": 0.61}, "activation_energy_of_permeation_eV": {"r²SCAN": 1.95, "PBEsol": 1.54, "RPBE": 2.17}, "activation_energy_of_diffusion_eV": {"r²SCAN": 1.77, "PBEsol": 1.6, "RPBE": 1.56}, "r²SCAN": {"lowest_site": {"neighbours_Å": "Ru 1.95, Ru 1.99, Ru 1.99, Ru 2.02, Ru 2.15", "charge_e": -1.0, "cell's_moment_μB": {"with_the_guest": 0.0, "glass_alone": 0.0}, "wavenumbers_per_cm": "456, 538, 665", "partial_volume_Å³": 6.8, "estimated_change_at_a_relaxed_volume_eV": -0.07, "host's_largest_move_Å": "B 2.41", "without_the_guest": "the glass relaxes to another state, at +0.15 eV on the searches' settings", "atoms_near": "Ru 0.01 1.02 1.66; Ru -1.22 1.06 -1.15; Ru 1.37 1.06 -0.98; Ru -0.86 -1.44 1.13; Ru 1.24 -1.68 -0.51; B 1.44 -0.61 -2.37; Ru -2.34 -1.40 -1.09; Ru 1.57 -1.34 2.18; Ru -2.86 0.11 1.13; Ru 2.80 1.06 1.42; B 0.63 -3.06 1.21"}, "highest_saddle": {"neighbours_Å": "Ru 1.90, Ru 1.92, Ru 2.00, Ru 2.03, B 2.05", "charge_e": -1.0, "cell's_moment_μB": {"with_the_guest": 0.0, "glass_alone": 0.0}, "wavenumbers_per_cm": "167, 536, 742", "partial_volume_Å³": 7.1, "estimated_change_at_a_relaxed_volume_eV": -0.08, "host's_largest_move_Å": "B 0.78", "without_the_guest": "the glass relaxes back", "atoms_near": "Ru -1.40 1.17 0.52; Ru 0.64 -1.79 -0.27; Ru -0.50 0.16 -1.92; Ru 1.17 0.88 1.41; B 1.15 1.53 -0.75; Ru -2.00 -1.43 -0.26; Ru -0.64 -1.70 2.15; Ru 2.99 -0.44 -0.15; Ru -0.42 2.89 -1.38; B -3.22 0.36 -0.37; Ru 2.07 -1.58 2.01; Ru 2.12 0.65 -2.46"}, "total_energies_over_the_lowest_site's_on_the_searches'_settings_eV": {"an_even_sample_of_the_places": [["4 Ru", 0.53], ["1 B, 5 Ru", 1.24], ["2 B, 3 Ru", 1.45], ["2 B, 3 Ru", 1.46], ["1 B, 4 Ru", 1.9], ["2 B, 3 Ru", 1.93], ["5 Ru", 1.78], ["1 B, 5 Ru", 2.15], ["4 Ru", 2.05], ["1 B, 4 Ru", 2.45]], "one_period_of_the_chain": [{"from": "5 Ru", "site_eV": 0.82, "jump_Å": 1.9, "through": "1 B, 5 Ru", "converged_saddle_eV": 1.7}, {"from": "1 B, 4 Ru", "site_eV": 0.55, "jump_Å": 1.1, "through": "1 B, 5 Ru", "top_eV": 1.09}, {"from": "1 B, 4 Ru", "site_eV": 0.58, "jump_Å": 1.1, "through": "1 B, 4 Ru", "top_eV": 1.63}, {"from": "5 Ru", "site_eV": 1.23, "jump_Å": 1.1, "through": "4 Ru", "top_eV": 1.36}, {"from": "5 Ru", "site_eV": 1.13, "jump_Å": 0.4, "saddle": "none on the potential"}, {"from": "6 Ru", "site_eV": 1.31, "jump_Å": 0.8, "through": "1 B, 5 Ru", "top_eV": 1.62}, {"from": "1 B, 6 Ru", "site_eV": 1.57, "jump_Å": 1.1, "through": "1 B, 4 Ru", "converged_saddle_eV": 1.68}, {"from": "4 Ru", "site_eV": 1.63, "jump_Å": 1.2, "through": "3 Ru", "top_eV": 1.71}, {"from": "5 Ru", "site_eV": 0.94, "jump_Å": 1.0, "through": "4 Ru", "top_eV": 1.16}, {"from": "5 Ru", "site_eV": 0.78, "jump_Å": 0.8, "through": "5 Ru", "top_eV": 1.04}, {"from": "5 Ru", "site_eV": 1.09, "jump_Å": 0.2, "saddle": "none on the potential"}, {"from": "5 Ru", "site_eV": 1.05, "jump_Å": 2.0, "through": "6 Ru", "rough_path's_top_eV": 1.7}, {"from": "5 Ru", "site_eV": 1.05, "jump_Å": 1.6, "through": "4 Ru", "top_eV": 1.43}, {"from": "6 Ru", "site_eV": 0.93, "jump_Å": 1.5, "through": "6 Ru", "top_eV": 1.32}, {"from": "4 Ru", "site_eV": 0.56, "jump_Å": 1.1, "through": "4 Ru", "top_eV": 0.83}, {"from": "5 Ru", "site_eV": 0.63, "jump_Å": 1.4, "through": "5 Ru", "top_eV": 1.13}, {"from": "5 Ru", "site_eV": 0.64, "jump_Å": 1.6, "through": "3 Ru", "top_eV": 1.58}, {"from": "4 Ru", "site_eV": 1.24, "jump_Å": 1.2, "through": "4 Ru", "top_eV": 1.16}]}}}, "cell 3": {"search": "On the potential, 220 starts, 100 shakes of the lower sites and 906 rough paths gave sites at 147 places over 1 Å apart, and 85 saddles. No saddles were found to join 54 of the paths that were refined, which count by their highest points. Of its 343 minima, 94 weren't used, as the glass there had made a move that, on the potential, also lowers it without the guest. In its further search for the lowest site, 1040 starts had the guest in a host atom's place, and that atom in a hole beside it.", "solution_energy_eV": {"r²SCAN": 0.36, "PBEsol": 0.07, "RPBE": 0.8}, "activation_energy_of_permeation_eV": {"r²SCAN": 2.06, "PBEsol": 1.79, "RPBE": 2.34}, "activation_energy_of_diffusion_eV": {"r²SCAN": 1.7, "PBEsol": 1.71, "RPBE": 1.54}, "r²SCAN": {"lowest_site": {"neighbours_Å": "Ru 1.95, Ru 1.97, Ru 1.98, Ru 1.98, Ru 2.49", "charge_e": -0.96, "cell's_moment_μB": {"with_the_guest": 0.0, "glass_alone": 0.0}, "wavenumbers_per_cm": "489, 547, 701", "partial_volume_Å³": 6.3, "estimated_change_at_a_relaxed_volume_eV": -0.08, "host's_largest_move_Å": "B 0.69", "without_the_guest": "the glass relaxes to another state, at -0.02 eV on the searches' settings", "atoms_near": "Ru -0.28 1.81 -0.66; Ru 0.73 -0.32 -1.80; Ru -1.79 -0.63 -0.54; Ru 1.15 0.13 1.60; Ru 1.31 -2.12 0.04; Ru -0.69 -1.74 1.74; B 0.12 2.33 1.59; Ru 2.90 0.37 -0.36; B -2.37 1.48 -1.23; B -2.66 -0.89 1.44; Ru -0.54 -2.61 -1.71; B 0.50 1.77 -2.71; Ru -2.11 2.22 1.23; B 1.65 -1.89 2.20"}, "highest_saddle": {"neighbours_Å": "Ru 1.88, Ru 1.90, Ru 1.93, Ru 1.97, Ru 2.32", "charge_e": -0.97, "cell's_moment_μB": {"with_the_guest": 0.0, "glass_alone": 0.0}, "wavenumbers_per_cm": "348, 577, 769", "partial_volume_Å³": 9.5, "estimated_change_at_a_relaxed_volume_eV": -0.14, "host's_largest_move_Å": "B 0.77", "without_the_guest": "the glass relaxes to another state, at -0.10 eV on the searches' settings", "atoms_near": "Ru 1.75 0.70 -0.10; Ru -0.29 -1.07 -1.54; Ru -1.86 0.26 0.41; Ru 0.26 -1.35 1.42; Ru -0.55 1.75 -1.42; Ru -0.06 2.20 1.35; B -0.99 0.26 2.41; B -1.79 -1.95 0.71; B 2.21 -0.10 1.78; B -2.05 0.17 -2.05; B 0.82 -0.14 -3.17; Ru 2.64 -2.03 0.28"}, "total_energies_over_the_lowest_site's_on_the_searches'_settings_eV": {"an_even_sample_of_the_places": [["1 B, 4 Ru", 0.61], ["1 B, 4 Ru", 0.83], ["1 B, 5 Ru", 1.11], ["1 B, 3 Ru", 1.29], ["5 Ru", 1.62], ["1 B, 3 Ru", 1.65], ["2 B, 3 Ru", 1.79], ["1 B, 4 Ru", 1.58], ["4 Ru", 1.66], ["1 B, 5 Ru", 2.12]], "one_period_of_the_chain": [{"from": "4 Ru", "site_eV": 1.22, "jump_Å": 1.8, "through": "6 Ru", "converged_saddle_eV": 1.61}, {"from": "4 Ru", "site_eV": 1.66, "jump_Å": 1.1, "through": "4 Ru", "top_eV": 1.66}, {"from": "4 Ru", "site_eV": 1.2, "jump_Å": 0.4, "through": "1 B, 4 Ru", "top_eV": 1.62}, {"from": "1 B, 4 Ru", "site_eV": 1.41, "jump_Å": 0.9, "through": "1 B, 3 Ru", "top_eV": 1.34}, {"from": "1 B, 4 Ru", "site_eV": 1.23, "jump_Å": 0.5, "through": "1 B, 4 Ru", "top_eV": 1.25}, {"from": "2 B, 3 Ru", "site_eV": 1.05, "jump_Å": 1.0, "through": "2 B, 4 Ru", "top_eV": 1.45}, {"from": "2 B, 3 Ru", "site_eV": 1.15, "jump_Å": 2.0, "through": "1 B, 4 Ru", "rough_path's_top_eV": 1.5}, {"from": "1 B, 4 Ru", "site_eV": 1.1, "jump_Å": 1.4, "through": "1 B, 4 Ru", "top_eV": 1.94}, {"from": "1 B, 4 Ru", "site_eV": 1.65, "jump_Å": 0.7, "through": "1 B, 4 Ru", "rough_path's_top_eV": 1.88}, {"from": "1 B, 4 Ru", "site_eV": 1.2, "jump_Å": 1.4, "through": "1 B, 4 Ru", "rough_path's_top_eV": 1.72}, {"from": "5 Ru", "site_eV": 1.32, "jump_Å": 0.1, "saddle": "none on the potential"}, {"from": "5 Ru", "site_eV": 0.9, "jump_Å": 1.2, "through": "4 Ru", "rough_path's_top_eV": 1.04}, {"from": "4 Ru", "site_eV": 0.81, "jump_Å": 1.3, "through": "3 Ru", "rough_path's_top_eV": 1.18}, {"from": "5 Ru", "site_eV": 1.39, "jump_Å": 0.3, "through": "4 Ru", "top_eV": 1.0}, {"from": "4 Ru", "site_eV": 0.95, "jump_Å": 1.3, "through": "5 Ru", "top_eV": 1.44}, {"from": "4 Ru", "site_eV": 0.98, "jump_Å": 0.8, "through": "5 Ru", "rough_path's_top_eV": 1.0}, {"from": "4 Ru", "site_eV": 0.79, "jump_Å": 0.3, "through": "4 Ru", "top_eV": 0.83}, {"from": "5 Ru", "site_eV": 0.99, "jump_Å": 1.5, "through": "4 Ru", "rough_path's_top_eV": 1.68}, {"from": "5 Ru", "site_eV": 0.69, "jump_Å": 0.0, "saddle": "none on the potential"}, {"from": "5 Ru", "site_eV": 0.73, "jump_Å": 2.3, "through": "4 Ru", "rough_path's_top_eV": 1.98}, {"from": "5 Ru", "site_eV": 0.9, "jump_Å": 1.6, "through": "3 Ru", "top_eV": 1.72}, {"from": "4 Ru", "site_eV": 1.25, "jump_Å": 0.1, "through": "4 Ru", "top_eV": 1.26}]}}}}, "doubts": ["Some of these results are doubtful; see the notes after them."], "notes_on_the_results": {"doubts": ["In cell 1, at the lowest site one of the host's B atoms has moved 4.7 Å, to another place. The search can miss lower sites of that sort, and the way to this one wasn't calculated.", "In cell 2, at the lowest site one of the host's B atoms has moved 2.4 Å, to another place. The search can miss lower sites of that sort, and the way to this one wasn't calculated."]}, "run_times": ["r²SCAN relaxation of the glass alone, in VASP, 3 runs (108 atoms): 470 to 600 s each on 16 vCPUs (AMD EPYC, Intel Xeon).", "a map of the guest's sites and hops on the learned potential PET-MAD-S 1.6, 3 runs (109 atoms): 5,996 to 6,978 s each on 32 vCPUs (Intel Xeon).", "r²SCAN single points, relaxations and vibrations at the guest's sites, in VASP, 6 runs (109 atoms): 2,289 to 3,084 s each on 32 vCPUs (AMD EPYC, Intel Xeon).", "final r²SCAN single point without spin, in VASP, 12 runs (108 to 109 atoms): 1,063 to 1,615 s each on 32 vCPUs (AMD EPYC, Intel Xeon).", "final r²SCAN single point with spin, in VASP, 3 runs (108 atoms): 2,206 to 3,525 s each on 32 vCPUs (AMD EPYC, Intel Xeon).", "r²SCAN single points with and without spin, in VASP, 9 runs (108 to 109 atoms): 494 to 1,634 s each on 16 vCPUs (AMD EPYC, Intel Xeon).", "final PBEsol single point without spin, in VASP, 12 runs (108 to 109 atoms): 414 to 724 s each on 32 vCPUs (AMD EPYC, Intel Xeon).", "final RPBE single point without spin, in VASP, 12 runs (108 to 109 atoms): 459 to 1,001 s each on 32 vCPUs (AMD EPYC, Intel Xeon).", "r²SCAN relaxation of the glass with its guest taken out, in VASP, 13 runs (108 atoms): 441 to 1,152 s each on 16 vCPUs (AMD EPYC, Intel Xeon).", "r²SCAN single points, saddles and vibrations along the guest's chains of hops, in VASP, 3 runs (109 atoms): 6,793 to 10,197 s each on 32 vCPUs (AMD EPYC, Intel Xeon).", "the guest in the host's atoms' places, on the learned potential PET-MAD-S 1.6, 3 runs (109 atoms): 1,585 to 2,175 s each on 32 vCPUs (AMD EPYC, Intel Xeon).", "r²SCAN single points of the guest's gas or crystal, in VASP (2 atoms): 238 s on 16 vCPUs (Intel Xeon).", "PBEsol single points of the guest's gas or crystal, in VASP (2 atoms): 214 s on 16 vCPUs (AMD EPYC).", "RPBE single points of the guest's gas or crystal, in VASP (2 atoms): 328 s on 16 vCPUs (AMD EPYC)."]}